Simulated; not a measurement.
{"formula": "MgPt3O6", "space_group": "Cmmm", "property": "point defect", "of": {"defect": "interstitial H"}, "method": {"name": "HSE06 supercell at one k-point, with the atoms held where r²SCAN left them after a search in PBEsol, and corrected for its size", "program": "VASP 6.6.1, with our DFT code for the band gap and the permittivities, our DFT code for the step to the valence-band top, and pydefect 0.10.1 for the correction", "known_error": "Hydrogen's levels were 0.09 eV from measured ones on average in eight semiconductors. Any check of this hybrid's levels against measurement, here or in the notes, used r²SCAN's step from the supercell's highest filled level to the valence-band top. None was repeated with the hybrid's own step, which is used here. That step is calculated in our DFT code, and is taken to be the same in VASP."}, "notes": ["Charges from +1 to −1 were calculated, in a supercell of 80 atoms whose images lie 9.5 Å apart. There, at one k-point, VASP relaxed 14 defect structures with PBEsol, and then, with r²SCAN, the best at each charge that the defect held. A relaxation stops, often at its first step in the second functional, once it is predicted to gain under 4 meV more in the first or 8 meV in the second, and that gain is counted. One that runs out of steps may have up to 50 meV left. The size correction (after Kumagai and Oba) uses a static permittivity of 12.2 to 18.6 by axis.", "Each charge's spin was chosen in PBEsol, at a k-point that splits degenerate levels, so a higher one may be the true one. Only a few of its possible places were calculated, so a lower one may have been missed. Only the nearest neighbours are listed, so longer bonds may be left out."], "caution": "Some of these results are doubtful; see the notes after them.", "values": {"host_band_gap_eV": 1.33, "stable_charges": [1, 0], "further_charges_may_be_stable": true, "transition_levels": [{"charges": "+1/0", "above_valence_band_eV": null, "below_conduction_band_eV": null}]}, "structure": {"cell": {"a": 7.094, "b": 9.909, "c": 3.187}, "sites": [["Mg", "2a", 0, 0, 0], ["Pt", "2b", 0.5, 0, 0], ["Pt", "4f", 0.25, 0.25, 0.5], ["O", "4j", 0, 0.1482, 0.5], ["O", "8p", 0.2129, 0.3727, 0]], "relaxed_in": "r²SCAN", "starting_structure": "a calculated one from the Materials Project"}, "ground_state": {"method": "r²SCAN", "program": "our DFT code", "energy_above_hull_meV_per_atom": 0, "magnetic_order": "none"}, "notes_on_the_results": {"notes": ["VASP then ran HSE06 on three of the defect's structures and on the perfect cell, with the atoms held. Those are the states that were stable in r²SCAN or might become so, and the hybrid hasn't tested any other charge. The valence-band top is the perfect cell's highest level, moved by HSE06's own step from its k-point to the true top, and the gap of 1.3 eV is HSE06's by our DFT code. These values leave out spin–orbit coupling, which narrows the ground state's gap by 0.04 eV. The step from the perfect cell's highest filled level to the valence-band top is 0.78 eV, by two HSE06 runs in our DFT code on r²SCAN's structures: the perfect supercell at its one k-point, and the crystal's own cell on a k-mesh. Having only one k-point shifts that level, usually downwards through the exact exchange, and counting the step from it cancels that error.", "A carrier that is widely spread in r²SCAN isn't shown to be localised in the hybrid. In so small a cell its exchange with itself and the size correction then make its level too deep, so that isn't settled.", "A charge of −1 isn't counted, since its last carriers may belong to the host, and stay near the defect only in so small a cell. But it may be a real state of the defect.", "As the Fermi level rises through the gap, the defect's charge seems to go from +1 to 0, then −1. (+1/0) isn't settled, and came out 1.03 eV above the valence-band top and 0.30 eV below the conduction-band bottom. (0/−1) isn't settled, and came out 1.12 eV above the valence-band top and 0.21 eV below the conduction-band bottom.", "Counting from the valence-band top, the study from r²SCAN's energies, in the same gap, has (+1/0) shallow, about 0.13 eV from its own band's edge by a hydrogen-like model.", "At a charge of +1, it has 2 Pt at 1.69 Å. At a charge of 0, with one unpaired electron and 59% of the atoms' spin on seven Pt, it has 2 Pt at 1.69 Å. At a charge of −1, with two unpaired electrons and 60% of the atoms' spin on seven Pt, it has 2 Pt at 1.70 Å.", "The remaining notes are on the crystal's structure and ground state.", "In our tests on compounds of Rh, Ir, Pd, Pt or Au with oxygen or a halogen, so narrow a gap in r²SCAN was typically 45 to 65% narrower than HSE06's, which may itself be too wide."]}, "run_times": {"this_property": ["Our DFT code, r²SCAN single point (10 atoms, 105 k-points): 5 s on 4 vCPUs (Intel Xeon).", "Our DFT code, HSE06 single point with band energies (10 atoms, 150 k-points, bands at 5 k-points): 49 s on 16 vCPUs (Intel Xeon).", "Our DFT code, r²SCAN single point with band energies (10 atoms, 150 k-points, bands at 4 k-points): 10 s on 4 vCPUs (Intel Xeon).", "Our DFT code, r²SCAN DFPT Γ-point phonons, permittivity and Born charges with their ground state (10 atoms, 336 k-points, 1,344-point k-mesh for the field's response in a reduced basis): 13 min on 16 vCPUs (Intel Xeon).", "pydefect, finite-size charge corrections, 16 runs: 2 to 3 s each on 4 vCPUs (AMD EPYC), summing to 34 s.", "Its runs, timed or not, include those on the perfect crystal, and the semilocal search for the defect's structures."]}}